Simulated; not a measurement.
{"formula": "Pd5Au2Zn2", "space_group": "C2/m", "property": "plasma frequency and Fermi velocity", "method": {"name": "r²SCAN", "program": "The DFT code and BoltzTraP2 26.3.1", "known_error": "In our tests on 28 metals, its plasma frequencies missed the measured ones by 13% in the median and were mostly too high, most of all in the magnets Fe and FeSn, at 1.7 and 2.6 times the measured."}, "notes": ["BoltzTraP2 interpolated the bands from 1171 irreducible k-points. The sums over the Fermi surface are at 300 K, without spin–orbit coupling. The plasma frequency is Drude's, unscreened. All electrons are taken to have one mean free path λ, which isn't calculated. Correlations that make electrons heavier are left out."], "values": {"plasma_frequency_eV": 5.06, "rms_fermi_velocity_1e5_m_per_s": 6.64, "resistivity_times_mean_free_path_1e-16_ohm_m2": 13.6, "lowest_plasma_frequency_eV": 4.58, "highest_plasma_frequency_eV": 5.59, "resistivity_times_mean_free_path_along_best_axis_1e-16_ohm_m2": 11.4, "resistivity_times_mean_free_path_along_worst_axis_1e-16_ohm_m2": 16.1}, "structure": {"cell": {"a": 11.968, "b": 4.015, "c": 6.008, "beta": 109.22}, "sites": [["Pd", "2a", 0, 0, 0], ["Pd", "4i", 0.1169, 0, 0.6853], ["Pd", "4i", 0.4443, 0, 0.6651], ["Au", "4i", 0.2226, 0, 0.3148], ["Zn", "4i", 0.3479, 0, 0.006]], "relaxed_in": "r²SCAN", "starting_structure": "a calculated one from the Alexandria database"}, "ground_state": {"method": "r²SCAN", "program": "dft", "energy_above_hull_meV_per_atom": 50, "magnetic_order": "none"}, "notes_on_the_results": {"notes": ["The plasma frequency is 5.59 eV at 2° from the normal to the bc plane, 4.96 along b and 4.58 at 2° from c, with a root mean square of 5.06. On their own k-mesh, these sums have 0.34 states per eV and atom at the Fermi level.", "The resistivity times λ is 11.4 × 10⁻¹⁶ Ω m² at 5° from the normal to the bc plane, 14.2 along b and 16.1 at 5° from c, with a harmonic mean of 13.6."]}, "run_times": {"this_property": ["r²SCAN single point with band energies, 5 runs (9 atoms, 360 k-points): from 13 s (bands at 429 k-points) to 28 s (bands at 1,171 k-points) on 16 vCPUs (AMD EPYC), summing to 86 s.", "BoltzTraP2, band interpolation and Boltzmann transport, 3 runs (9 atoms, 6 bands): from 8 s (164 irreducible k-points) to 13 s (1,171 irreducible k-points) on 4 vCPUs (AMD EPYC), summing to 30 s.", "Together these used 25 vCPU-minutes."]}}